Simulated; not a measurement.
{"title": "The resistivity that dilute F adds to TiSi", "method": "Plane-wave PAW DFT in our DFT code, at 570 eV with a Fermi–Dirac smearing of 0.1 eV. In a small cell of 64 sites, r²SCAN relaxed each defect from one or more shaken starts with no symmetry, and the lowest end was searched for lower electronic and magnetic states in each functional but LAK, which is run without spin, and only where r²SCAN finds no moment. A moment that gains under 0.01 eV is dropped. That form, and up to two within 0.2 eV of it, were then relaxed with their symmetry held in a large cell of 192 sites at the crystal's own lattice, which chose between them. The resistivity is that of a lone defect in the infinite metal, to all orders in the large cell's self-consistent potential (on 3×3×3 k-points), and is averaged over its equivalent sites and orientations. One at.% is one defect for each 100 of the crystal's atoms. At the Ti site, a separate search in that small cell began with the guest in holes beside the empty site, or in the place of an unlike neighbour that had moved onto it. A few of its lowest new ends were further starts, and were ranked in the large cell too. One is taken if it's lower by about 0.02 eV or more. PBEsol, RPBE and LAK take the same structure, scaled to their own volume of the crystal. It's the cold, dilute limit, with no phonons, clusters or Kondo effect, and with no spin–orbit coupling unless that is named.", "our tests": "In our r²SCAN tests on about ten symmetric defects in six good metals, a denser mesh or a smearing of 0.04 eV changed the resistivity by at most 2%, and a cell of half the size by at most 4% (or 5% for one very weak scatterer). On 28 impurities' places, about twice as many fresh starts of the same kinds found nothing lower by more than about 0.01 eV, but other kinds of start often did. The functionals' spread is no bound on the error. Every guest between the sites also had a separate search, which began with it in a host atom's place. That found a lower form for about one in twelve, all in compounds, and their records give that form or tell of it. About half of all the guests between the sites also had a wider search in VASP, which led to a form lower than ours for about 4% of them, so some of the rest probably have one too. Where H, B, C, N, O, F, P, S, Cl or Ar stands for a host atom, it was also searched from farther off that site. That found a lower form or pair at about one site in five, as their records say. Other guests had that search only in a few roomy hosts. About 600 of the searched sites also had a wider search in VASP, which led to a still lower form or pair at about 4% of them, so some of the rest probably have one too.", "lab check": "This method passed its lab check on elemental metals. The main method differed from the measured residual resistivities of 67 solutes and vacancies, in 12 elemental metals, by 30% on average, where our limit for passing is 35%. The 6 vacancies were off by a factor of 1.6 on average (5 too high), and the 12 solutes in cobalt by a factor of 1.6 on average (11 too low). The worst was a magnetic solute, too low by a factor of 4.9 in r²SCAN, but within a quarter in three other functionals. The main method differed from 6 less certain values, among them Ru's only two, by a factor of 2.3 on average. We found no measurement for Rh, Ir or a compound.", "host": {"formula": "TiSi", "structure": "FeB type", "space group": "Pnma (62)", "a, b and c in r²SCAN, Å": [6.508, 3.631, 4.991]}, "defects": [{"defect": "F between the sites", "the added resistivity in the dilute limit, in µΩ·cm per at.%, as a mean over directions": {"r²SCAN": 37.5, "PBEsol": 39.2, "RPBE": 40.4, "LAK": 38.3}, "the methods' range, as % of their mean": 7, "that resistivity along each axis, in r²SCAN": {"a": 39.4, "b": 37.4, "c": 35.6}, "that resistivity from the small cell, in r²SCAN": {"relaxed": 37.5}, "the relaxed defect, in r²SCAN": {"nearest atoms' distances from it, Å (and those of their sites in the perfect crystal)": ["1 Ti at 2.10 (2.02)", "1 Ti at 2.11 (2.03)", "2 Ti at 2.12 (2.05)", "1 Si at 2.51 (2.33)", "1 Si at 2.54 (2.35)", "2 Si at 2.56 (2.42)"], "largest move of a host atom, Å": 0.19, "swelling of the crystal at a fixed number of sites, Å³, from the stress": 10.9, "Bader charge, e": -0.88, "host atoms' median Bader charges, e": {"Ti": 1.26, "Si": -1.26}}, "search": {"starts": 7, "of which ended in this form": 3, "next lowest ends, in r²SCAN": [{"eV higher, in the small cell": 0.24, "nearest atoms": {"Si": 1, "Ti": 3}, "shortest distance, Å": 1.83}, {"eV higher, in the small cell": 0.35, "nearest atoms": {"Si": 1, "Ti": 3}, "shortest distance, Å": 1.82}, {"eV higher, in the small cell": 1.09, "nearest atoms": {"Si": 1, "Ti": 3}, "shortest distance, Å": 1.81}]}, "doubts": ["Some of these results are doubtful; see the notes after them."], "notes_on_the_results": {"doubts": ["Defects add very much in this crystal, as they do in semimetals. The value is only the slope at vanishing concentration, with the pure, cold crystal's Fermi level. A whole at.% would shift and blur the bands, and may add far less, as it may at room temperature."]}}, {"defect": "F bound to a vacancy on the Ti site", "the added resistivity in the dilute limit, in µΩ·cm per at.%, as a mean over directions": {"r²SCAN": 97.0, "PBEsol": 94.4, "RPBE": 97.9, "LAK": 101.0}, "the methods' range, as % of their mean": 7, "that resistivity along each axis, in r²SCAN": {"a": 106.0, "b": 92.5, "c": 92.3}, "that resistivity from the small cell, in r²SCAN": {"relaxed": 95.9, "with the host's atoms left on their sites": 101.0}, "the relaxed defect, in r²SCAN": {"nearest atoms' distances from it, Å (and those of their sites in the perfect crystal)": ["1 Si at 1.76 (1.60)"], "largest move of a host atom, Å": 0.18, "distance from the site's middle, Å": 1.3, "swelling of the crystal at a fixed number of sites, Å³, from the stress": 3.8, "Bader charge, e": -0.95, "host atoms' median Bader charges, e": {"Ti": 1.26, "Si": -1.26}}, "search": {"starts": 12, "of which ended in this form": 1, "next lowest ends, in r²SCAN": [{"eV higher, in the large cell": 0.0, "nearest atoms": {"Si": 1, "Ti": 1}, "shortest distance, Å": 1.79}, {"eV higher, in the large cell": 0.0, "nearest atoms": {"Ti": 3, "Si": 3}, "shortest distance, Å": 2.18}, {"eV higher, in the large cell": 0.01, "nearest atoms": {"Si": 1, "Ti": 1}, "shortest distance, Å": 1.74}]}, "doubts": ["Some of these results are doubtful; see the notes after them."], "notes_on_the_results": {"doubts": ["Defects add very much in this crystal, as they do in semimetals. The value is only the slope at vanishing concentration, with the pure, cold crystal's Fermi level. A whole at.% would shift and blur the bands, and may add far less, as it may at room temperature.", "Another form lies within 0.04 eV, and may be the real one."]}}, {"defect": "F bound to a vacancy on the Si site", "the added resistivity in the dilute limit, in µΩ·cm per at.%, as a mean over directions": {"r²SCAN": 91.3, "PBEsol": 85.9, "RPBE": 89.3, "LAK": 93.8}, "the methods' range, as % of their mean": 9, "that resistivity along each axis, in r²SCAN": {"a": 101.0, "b": 91.0, "c": 82.1}, "that resistivity from the small cell, in r²SCAN": {"relaxed": 90.8, "with the host's atoms left on their sites": 77.4}, "the relaxed defect, in r²SCAN": {"nearest atoms' distances from it, Å (and those of their sites in the perfect crystal)": ["1 Ti at 1.95 (1.80)", "2 Ti at 2.21 (2.27)"], "largest move of a host atom, Å": 0.15, "distance from the site's middle, Å": 0.89, "swelling of the crystal at a fixed number of sites, Å³, from the stress": 0.2, "Bader charge, e": -0.85, "host atoms' median Bader charges, e": {"Ti": 1.26, "Si": -1.26}}, "search": {"starts": 7, "of which ended in this form": 7}, "doubts": ["Some of these results are doubtful; see the notes after them."], "notes_on_the_results": {"doubts": ["Defects add very much in this crystal, as they do in semimetals. The value is only the slope at vanishing concentration, with the pure, cold crystal's Fermi level. A whole at.% would shift and blur the bands, and may add far less, as it may at room temperature."]}}], "where it sits": {"about": "Each place's energy over the lowest one's, in eV, with any host atom that it replaces returned to the crystal. Vibrations are left out, and this doesn't say how much dissolves. The energies depend on the host's chemical potentials, and are given at the two outer bounds, where one of its own point defects costs nothing. A compound that forms a second phase first can stop an eV or more short of either. A functional is left out if those defects lack it, or if in it they would form by themselves. A place that is lowest at both bounds is lowest at any composition, and otherwise these don't settle it.", "at the bound that is rich in Ti": {"between the sites": {"r²SCAN": 2.89, "PBEsol": 2.69, "RPBE": 2.8}, "bound to a vacancy on the Ti site": {"r²SCAN": 5.5, "PBEsol": 5.38, "RPBE": 5.12}, "bound to a vacancy on the Si site": {"r²SCAN": 0.0, "PBEsol": 0.0, "RPBE": 0.0}}, "at the bound that is rich in Si": {"between the sites": {"r²SCAN": 0.9, "PBEsol": 0.64, "RPBE": 0.88}, "bound to a vacancy on the Ti site": {"r²SCAN": 0.0, "PBEsol": 0.0, "RPBE": 0.0}, "bound to a vacancy on the Si site": {"r²SCAN": 1.52, "PBEsol": 1.29, "RPBE": 1.27}}, "halfway between those": {"between the sites": {"r²SCAN": 1.14, "PBEsol": 1.02, "RPBE": 1.2}, "bound to a vacancy on the Ti site": {"r²SCAN": 1.99, "PBEsol": 2.05, "RPBE": 1.93}, "bound to a vacancy on the Si site": {"r²SCAN": 0.0, "PBEsol": 0.0, "RPBE": 0.0}}}, "series": ["The resistivity of F between the sites in conductors for wiring (those whose own defects typically add over 60 µΩ·cm per at.%)", "The resistivity of foreign atoms between the sites of TiSi", "The resistivity of F in place of an atom in conductors for wiring (those whose own defects typically add over 60 µΩ·cm per at.%)", "The resistivity of foreign atoms on the Ti site of TiSi", "The resistivity of foreign atoms on the Si site of TiSi"], "structures, in r²SCAN": {"crystal": {"primitive vectors, Å": [[0.0, 3.6313, 0.0], [0.0, 0.0, 4.9906], [6.5078, 0.0, 0.0]], "atoms, Å": ["Ti 4.3989 0.9078 1.8552", "Ti 2.1089 2.7234 3.1354", "Ti 5.3628 2.7234 4.3505", "Ti 1.145 0.9078 0.6401", "Si 3.5399 0.9078 4.2686", "Si 2.9679 2.7234 0.722", "Si 6.2218 2.7234 1.7733", "Si 0.286 0.9078 3.2173"], "supercell, in primitive vectors": [[-3, 2, 0], [3, 2, 0], [0, -2, -2]]}, "F between the sites": {"place in the crystal, Å": [5.667, 0.908, 0.269], "nearest atoms, from there": ["F 0 0 0", "Ti 2.061 0 0.383", "Ti -1.321 0 1.642", "Ti -0.317 -1.875 -0.939", "Ti -0.317 1.875 -0.939", "Si 1.18 0 -2.212", "Si -2.291 0 -1.089", "Si 0.606 1.892 1.621", "Si 0.606 -1.892 1.621", "Si 1.136 0 2.958", "Si -2.711 1.804 0.436", "Si -2.711 -1.804 0.436", "Ti -1.249 0 -3.407", "Si 0.558 -1.84 -3.528", "Si 0.558 1.84 -3.528", "Ti 2.955 -1.817 -2.12", "Ti 2.955 1.817 -2.12", "Ti 1.992 -3.627 0.369", "Ti 1.992 3.627 0.369", "Ti -1.272 3.625 1.586", "Ti -1.272 -3.625 1.586", "Si 3.83 -1.821 0.46", "Si 3.83 1.821 0.46", "Si 1.135 -3.637 -2.052", "Si 1.135 3.637 -2.052", "Si -2.146 -3.641 -0.995", "Si -2.146 3.641 -0.995"]}, "F bound to a vacancy on the Ti site": {"place in the crystal, Å": [4.399, 0.908, 1.855], "nearest atoms, from there": ["F -1.006 0 0.817", "Si 1.708 1.767 -0.051", "Si 1.708 -1.767 -0.051", "Si -1.4 1.817 -1.153", "Si -1.4 -1.817 -1.153", "Si -0.735 0 2.551", "Si -0.863 0 -2.553", "Si 2.346 0 1.387", "Ti -2.298 1.833 1.275", "Ti -2.298 -1.833 1.275", "Ti 0.95 -1.833 -2.511", "Ti 0.95 1.833 -2.511", "Ti 1.02 1.864 2.57", "Ti 1.02 -1.864 2.57", "Ti 3.247 0 -1.199", "Ti -3.319 0 -1.27", "Ti 0.002 3.659 -0.014", "Ti 0.002 -3.659 -0.014", "Si 2.382 0 -3.612", "Si -4.115 0 1.353", "Si -0.845 3.625 2.398", "Si -0.845 -3.625 2.398", "Si -1.403 -1.81 3.867", "Si -1.403 1.81 3.867"]}, "F bound to a vacancy on the Si site": {"place in the crystal, Å": [3.54, 0.908, 4.269], "nearest atoms, from there": ["F -0.089 0 -0.883", "Si -0.546 -1.755 1.412", "Si -0.546 1.755 1.412", "Ti -1.401 1.755 -1.135", "Ti -1.401 -1.755 -1.135", "Ti 1.85 1.844 0.101", "Ti 1.85 -1.844 0.101", "Ti 0.923 0 -2.553", "Ti 0.868 0 2.592", "Ti -2.427 0 1.39", "Si 3.231 0 -1.051", "Si -3.254 0 -1.03", "Si -0.011 3.596 0.011", "Si -0.011 -3.596 0.011", "Si -0.574 1.814 -3.572", "Si -0.574 -1.814 -3.572", "Si 2.683 -1.818 2.504", "Si 2.683 1.818 2.504", "Si 2.698 1.824 -2.499", "Si 2.698 -1.824 -2.499", "Ti 4.095 0 1.357", "Ti -2.409 0 -3.652", "Ti 0.861 3.619 -2.411", "Ti 0.861 -3.619 -2.411", "Ti -1.434 -1.82 3.854", "Ti -1.434 1.82 3.854"]}}, "run_times": ["r²SCAN relaxation of the perfect crystal in our DFT code (8 atoms): 20 s on 8 vCPUs (AMD EPYC).", "r²SCAN relaxations from several starts, without symmetry, in our DFT code, 4 runs (64 to 65 atoms): 677 to 3,943 s each on 16 vCPUs (AMD EPYC, Intel Xeon, Intel Xeon 6975P-C).", "r²SCAN search for lower electronic states in our DFT code, 3 runs (64 to 65 atoms): 546 to 698 s each on 16 vCPUs (Intel Xeon, Intel Xeon 6975P-C).", "PBEsol stresses of the perfect crystal, for its volume, in our DFT code (8 atoms): 35 s on 8 vCPUs (AMD EPYC).", "PBEsol search for lower electronic states in our DFT code, 3 runs (64 to 65 atoms): 179 to 654 s each on 16 vCPUs (AMD EPYC, Intel Xeon).", "RPBE stresses of the perfect crystal, for its volume, in our DFT code (8 atoms): 35 s on 8 vCPUs (AMD EPYC).", "RPBE search for lower electronic states in our DFT code, 3 runs (64 to 65 atoms): 266 to 405 s each on 16 vCPUs (AMD EPYC, Intel Xeon, Intel Xeon 6975P-C).", "r²SCAN relaxation in our DFT code, 4 runs (192 to 193 atoms): 334 to 733 s each on 16 vCPUs (AMD EPYC, Intel Xeon, Intel Xeon 6975P-C).", "r²SCAN residual resistivity in our DFT code, 8 runs (64 to 193 atoms): 106 to 827 s each on 16 vCPUs (AMD EPYC, AMD EPYC 9R45, Intel Xeon, Intel Xeon 6975P-C, Intel Xeon Platinum 8259CL).", "PBEsol residual resistivity in our DFT code, 3 runs (192 to 193 atoms): 271 to 800 s each on 16 vCPUs (AMD EPYC, AMD EPYC 9R45, Intel Xeon 6975P-C).", "RPBE residual resistivity in our DFT code, 3 runs (192 to 193 atoms): 276 to 437 s each on 16 vCPUs (AMD EPYC, AMD EPYC 9R45).", "LAK stresses of the perfect crystal, for its volume, in our DFT code (8 atoms): 43 s on 8 vCPUs (AMD EPYC).", "LAK residual resistivity in our DFT code, 3 runs (192 to 193 atoms): 685 to 1,100 s each on 16 vCPUs (Intel Xeon, Intel Xeon 6975P-C, Intel Xeon Platinum 8488C).", "r²SCAN single point on the perfect supercell in our DFT code, 2 runs (64 to 192 atoms): 17 to 35 s each on 16 vCPUs (AMD EPYC).", "PBEsol single point on the perfect supercell in our DFT code (192 atoms): 50 s on 16 vCPUs (AMD EPYC).", "RPBE single point on the perfect supercell in our DFT code (192 atoms): 30 s on 16 vCPUs (AMD EPYC).", "r²SCAN stresses of the perfect crystal, for its volume, in our DFT code (8 atoms): 40 s on 8 vCPUs (AMD EPYC).", "r²SCAN relaxation in our DFT code, in which at least one calculation stopped for want of memory, 2 runs: 203 to 1,041 s each on 16 vCPUs (AMD EPYC, AMD EPYC 9R45).", "r²SCAN relaxation in our DFT code, 2 runs (192 atoms): 29 to 30 s each on one H100."]}